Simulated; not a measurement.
{"formula": "Y2CuZn3Al4", "space_group": "P-4m2", "property": "plasma frequency and Fermi velocity", "method": {"name": "r²SCAN", "program": "The DFT code and BoltzTraP2 26.3.1", "known_error": "In our tests on 28 metals, its plasma frequencies missed the measured ones by 13% in the median and were mostly too high, most of all in the magnets Fe and FeSn, at 1.7 and 2.6 times the measured."}, "notes": ["BoltzTraP2 interpolated the bands from 276 irreducible k-points. The sums over the Fermi surface are at 300 K, without spin–orbit coupling. The plasma frequency is Drude's, unscreened. All electrons are taken to have one mean free path λ, which isn't calculated. Correlations that make electrons heavier are left out."], "values": {"plasma_frequency_eV": 5.14, "rms_fermi_velocity_1e5_m_per_s": 7.84, "resistivity_times_mean_free_path_1e-16_ohm_m2": 15.1, "lowest_plasma_frequency_eV": 4.91, "highest_plasma_frequency_eV": 5.25, "resistivity_times_mean_free_path_along_best_axis_1e-16_ohm_m2": 14.4, "resistivity_times_mean_free_path_along_worst_axis_1e-16_ohm_m2": 16.5}, "structure": {"cell": {"a": 4.123, "c": 10.569}, "sites": [["Y", "2g", 0, 0.5, 0.2439], ["Cu", "1a", 0, 0, 0], ["Zn", "1b", 0.5, 0.5, 0], ["Zn", "2g", 0, 0.5, 0.6432], ["Al", "1c", 0.5, 0.5, 0.5], ["Al", "1d", 0, 0, 0.5], ["Al", "2g", 0, 0.5, 0.8732]], "relaxed_in": "r²SCAN", "starting_structure": "a calculated one from the Alexandria database"}, "ground_state": {"method": "r²SCAN", "program": "dft", "energy_above_hull_meV_per_atom": 41, "magnetic_order": "none"}, "notes_on_the_results": {"notes": ["The plasma frequency is 5.25 eV in the ab plane and 4.91 along c, with a root mean square of 5.14. On their own k-mesh, these sums have 0.30 states per eV and atom at the Fermi level.", "The resistivity times λ is 14.4 × 10⁻¹⁶ Ω m² in the ab plane and 16.5 along c, with a harmonic mean of 15.1."]}, "run_times": {"this_property": ["r²SCAN single point with band energies (10 atoms, 256 k-points, bands at 50 k-points): 17 s on 4 vCPUs (AMD EPYC).", "r²SCAN single point with band energies, 4 runs (10 atoms, 256 k-points): from 12 s (bands at 126 k-points) to 16 s (bands at 320 k-points) on 16 vCPUs (AMD EPYC), summing to 55 s.", "BoltzTraP2, band interpolation and Boltzmann transport, 3 runs (10 atoms, 5 bands): from 7 s (50 irreducible k-points) to 8 s (276 irreducible k-points) on 4 vCPUs (Intel Xeon), summing to 23 s.", "Together these used 17 vCPU-minutes."]}}